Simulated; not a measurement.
{"formula": "Na2CdGe2S6", "space_group": "Cc", "property": "relaxed structure and ground state", "method": {"name": "revPBE+D3", "program": "dft", "in_general": "The crystal is relaxed with density functional theory in a plane-wave PAW code, using revPBE+D3, with spin. That is revPBE, a GGA functional, with the D3(BJ) correction for dispersion forces. DFT starts from a learned potential's guess (PET-MAD or PET-OMat) where that lies near the starting structure, and from the starting structure too where the guess goes far. A few collinear magnetic orders are tried wherever a moment survives, and the relaxation keeps the starting symmetry unless such an order lowers it. All this is at 0 K, for perfectly ordered crystals, without zero-point energy, spin–orbit coupling or a Hubbard U."}, "values": {"volume_Å3_per_atom": 23.06, "density_g_per_cm3": 3.25, "formation_energy_eV_per_atom": -0.734, "band_gap_eV": 2.33, "least_direct_gap_eV": 2.33, "magnetic_order": "none"}, "structure": {"cell": {"a": 7.143, "b": 12.562, "c": 11.434, "beta": 98.57}, "sites": [["Na", "4a", 0, 0.0051, 0], ["Na", "4a", 0.1101, 0.3036, 0.6356], ["Cd", "4a", 0.1736, 0.2525, 0.296], ["Ge", "4a", 0.0545, 0.6391, 0.515], ["Ge", "4a", 0.3556, 0.0248, 0.7682], ["S", "4a", 0.0886, 0.0583, 0.2762], ["S", "4a", 0.1264, 0.4355, 0.8469], ["S", "4a", 0.3222, 0.3467, 0.1357], ["S", "4a", 0.3431, 0.1887, 0.8264], ["S", "4a", 0.3846, 0.2852, 0.4911], ["S", "4a", 0.3904, -0.0007, 0.575]], "relaxed_in": "revPBE+D3", "starting_structure": "a measured one from the Crystallography Open Database", "before_relaxation": {"space_group": "Cc", "cell": {"a": 7.312, "b": 12.672, "c": 11.528, "beta": 98.87}, "sites": [["Na", "4a", 0, 0.0115, 0], ["Na", "4a", 0.1003, 0.3, 0.6318], ["Cd", "4a", 0.1667, 0.2487, 0.2923], ["Ge", "4a", 0.0409, 0.6372, 0.5148], ["Ge", "4a", 0.3569, 0.0246, 0.7662], ["S", "4a", 0.0958, 0.0547, 0.2756], ["S", "4a", 0.1126, 0.4341, 0.8487], ["S", "4a", 0.3017, 0.3436, 0.1314], ["S", "4a", 0.3496, 0.1869, 0.8219], ["S", "4a", 0.3713, 0.2794, 0.4874], ["S", "4a", 0.3872, 0.0006, 0.5772]]}}, "measured": ["Measured at an unlisted temperature: a = 7.312 Å, b = 12.672 Å, c = 11.528 Å and β = 98.87° (Li et al., Dalton Transactions, 2017; COD 7041835). The relaxed volume is 3.9% smaller. In the measured cell, the relaxed fractional coordinates put every atom within 0.12 Å of its measured place."], "notes_on_the_results": {"notes": ["Relaxed Na₂CdGe₂S₆: space group Cc, 22 atoms in the primitive cell, 23.06 Å³ per atom, 3.25 g/cm³", "Neighbours: Na1 has 6 S at 2.76 to 3.20 Å. Na2 has 5 S at 2.76 to 2.94 Å. Cd has 4 S at 2.52 to 2.55 Å [CdS₄ tetrahedron, angles 94 to 120°]. Ge1 and Ge2 have 4 S at 2.17 to 2.30 Å [GeS₄ tetrahedron, angles 96 to 116°]. S1 has 1 Ge at 2.19 Å, 1 Cd at 2.52 Å (Ge–S–Cd 105°) and 2 Na at 2.84 and 3.20 Å. S2 and S6 have 2 Ge at 2.26 to 2.30 Å (104 to 109° apart) and 2 Na at 2.79 to 3.09 Å. S3 and S5 have 1 Ge at 2.19 to 2.20 Å, 1 Cd at 2.53 to 2.54 Å and 2 Na at 2.76 to 2.93 Å. S4 has 1 Ge at 2.17 Å, 1 Cd at 2.55 Å (Ge–S–Cd 99°) and 1 Na at 2.92 Å. The shortest Cd–Ge distance is 3.48 Å, Ge–Ge 3.61 Å, Na–Ge 3.69 Å and Na–Cd 3.91 Å.", "Formation energy: −0.734 eV per atom, from bcc Na (space group Im-3m), hcp Cd (space group P6_3/mmc), Ge (space group Fd-3m) and orthorhombic S₈ (space group Fddd).", "Magnetism: no moments survive from a start with parallel spins.", "Band gap (revPBE+D3): 2.33 eV, direct, at Γ."]}, "run_times": {"this_calculation": ["The learned potential PET-MAD, first guess at the structure, which DFT may not use (22 atoms): 12 s on 4 vCPUs (AMD EPYC).", "revPBE+D3 single point, 2 runs (22 atoms): 22 s (24 k-points, spin-polarised) and 1.8 min (81 k-points) on 4 vCPUs.", "revPBE+D3 relaxation (22 atoms, 24 k-points, 7 steps): 18 s on 16 vCPUs (AMD EPYC).", "revPBE+D3 single point with band energies (22 atoms, 24 k-points, bands at 67 k-points): 14 s on 16 vCPUs (AMD EPYC).", "revPBE+D3 single point with band energies (22 atoms, 24 k-points, bands at 5 k-points): 31 s on 4 vCPUs (Intel Xeon).", "s-dftd3, D3 dispersion energies at several volumes (22 atoms): 2 s on 4 vCPUs (AMD EPYC).", "Together these used 20 vCPU-minutes."]}}